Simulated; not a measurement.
{"formula": "PtO2", "space_group": "P6_3mc", "property": "spontaneous polarisation and its reversal", "method": {"name": "r²SCAN+rVV10, by the Berry phase along a path from a relaxed non-polar structure, at 0 K", "program": "The DFT code, with our own scripts for that structure, the path, the branch and the barrier", "known_error": "In our tests on 22 ferroelectric phases, the polarisation at 0 K was typically 28% from the one measured at finite temperature and usually too high, by half or more in all five with barriers under 5 meV per atom. At worst it was 6.6 times the measured one in SrBi₂Ta₂O₉ and 3.5 times in Sn₂P₂S₆, or 1.9 and 2.3 times other published values, which we took up only after seeing those misses. No measurement tests the barrier or the field."}, "notes": ["The polarisation is the change from the reference, a non-polar structure halfway to the reversed crystal, on the one branch that the Berry phase follows over 7 points of a path from there to the crystal, which are interpolated and not relaxed. It is the charge that this route carries, and one that moves other atoms, or turns whole molecules, can give another size or the opposite sign.", "The reference was relaxed with its symmetry held, and is given with its own axes, origin and order of sites.", "The reference is the top of the path. Another route could be easier.", "The search went on to far references, which take a large shear, or a shift of over 1.2 Å for some atom or 0.56 Å as a root mean square.", "References were sought only in the crystal's primitive cell. An antipolar order that needs a larger cell wasn't tried, and could lie far lower, even below the crystal.", "The values leave out spin–orbit coupling.", "The remaining notes are on the crystal's structure and ground state.", "In our tests on compounds of Rh, Ir, Pd, Pt or Au with oxygen or a halogen, the gap in r²SCAN+rVV10 was typically 30 to 50% narrower than HSE06's, which may itself be too wide."], "structure": {"cell": {"a": 3.118, "c": 8.246}, "sites": [["Pt", "2b", "1/3", "2/3", 0], ["O", "2a", 0, 0, 0.1133], ["O", "2b", "1/3", "2/3", 0.387]], "relaxed_in": "r²SCAN+rVV10", "starting_structure": "a calculated one from the Materials Project"}, "values": {"spontaneous_polarisation_μC_per_cm2": 0.4, "switching_barrier_upper_bound_meV_per_atom": 9.3, "polar_well_depth_upper_bound_meV_per_atom": 9.3, "ideal_switching_field_upper_bound_MV_per_cm": null, "its_components_along_the_axes_μC_per_cm2": {"c": 0.4}, "quanta_between_branches_μC_per_cm2": {"c": 190}, "shifts_along_the_polarisation_Å": {"Pt": 0.0, "O1": 0.02, "O2": -0.02}, "reference_band_gap_eV": 1.76, "reference_energy_above_the_crystal_meV_per_atom": 9.3, "reference_structure": {"space_group": "Cmce", "cell": {"a": 3.129, "b": 5.376, "c": 8.458}, "sites": [["Pt", "4a", 0, 0, 0], ["O", "8f", 0, 0.1656, 0.3895]]}}, "ground_state": {"method": "r²SCAN+rVV10", "program": "dft", "energy_above_hull_meV_per_atom": 73, "magnetic_order": "none"}, "notes_on_the_results": {"notes": ["The shifts of the crystal's sites run from the reference to the crystal, and are measured from the mean of the O atoms. The largest shift in any direction is 0.46 Å, of O.", "No switching field is given, since the polarisation is under 1 μC/cm².", "The path has a gap at every point that was calculated.", "A far one, in space group Cmcm, lies 634 meV per atom above the crystal. It gives no polarisation, since it has no gap, or one under 0.15 eV, in r²SCAN+rVV10 (whose gaps are usually too narrow).", "The remaining notes are on the crystal's structure and ground state.", "The crystal lies 73 meV per atom above another structure of this formula, a measured one (COD 1530633) in space group Pnnm."]}, "run_times": {"this_property": ["r²SCAN+rVV10 relaxation, 5 runs (6 atoms): from 9 s (192 k-points, 10 steps) to 21 s (120 k-points, 20 steps) on 4 vCPUs (Intel Xeon), summing to 67 s.", "r²SCAN+rVV10 relaxation, 6 runs (6 atoms): from 3 s (576 k-points, 2 steps) to 14 s (1,176 k-points, 6 steps) on 16 vCPUs, summing to 54 s.", "r²SCAN+rVV10 single point with band energies, 3 runs (6 atoms, 120 k-points): from 4 s (bands at 28 k-points) to 10 s (bands at 183 k-points) on 4 vCPUs (Intel Xeon), summing to 21 s.", "r²SCAN+rVV10 single point with Berry-phase polarisation, 7 runs (6 atoms, 484 k-points): 7 to 14 s each on 4 vCPUs (Intel Xeon), summing to 75 s.", "r²SCAN+rVV10 single point (6 atoms, 1,176 k-points): 23 s on 4 vCPUs (Intel Xeon).", "Together these used 27 vCPU-minutes."]}}